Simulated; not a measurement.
{"formula": "CaSnO3", "space_group": "R-3", "property": "point defect", "of": {"defect": "Sn on Ca's site"}, "method": {"name": "DD-RSH-CAM supercell at one k-point, with the atoms held where r²SCAN left them after a search in PBEsol, and corrected for its size", "program": "VASP 6.6.1, with our DFT code for the band gap and the permittivities, and pydefect 0.10.1 for the correction", "known_error": "This sort of defect wasn't checked systematically, but donors' levels deeper than 0.1 eV were 0.4 eV from measured ones on average, and anion vacancies' 0.2 eV."}, "notes": ["Charges from +2 to 0 were calculated, in a supercell of 60 atoms whose images lie 9.8 Å apart. There, at one mean-value k-point, away from Γ, VASP relaxed nine defect structures with PBEsol, and then, with r²SCAN, the best at each charge that the defect held. A relaxation stops, often at its first step in the second functional, once it is predicted to gain under 4 meV more in the first or 8 meV in the second, and that gain is counted. One that runs out of steps may have up to 50 meV left. The size correction (after Kumagai and Oba) uses a static permittivity of 10.1.", "VASP then ran DD-RSH-CAM on three of the defect's structures and on the perfect cell, with the atoms held. Those are the states that were stable in r²SCAN or might become so, and the hybrid hasn't tested any other charge. The valence-band top is the perfect cell's highest level, moved by r²SCAN's step from its k-point to the true top, and the gap of 6.3 eV is DD-RSH-CAM's by our DFT code. These values leave out spin–orbit coupling, which hardly changes the ground state's gap. DD-RSH-CAM's share of exact exchange falls from 100% at short range to 28% at long range, which is the inverse of the crystal's electronic permittivity, and is half way between at 0.3 Å.", "In our tests on nine oxides of Zn, Cd or main-group metals, DD-RSH-CAM's gap was always wider than the measured one, by 0.7 eV on average. So this gap may be too wide, and levels may lie nearer one edge or both than is given.", "The remaining notes are on the crystal's structure and ground state.", "A real form can lie above another if it is made at high pressure or temperature. DFT can also misrank two forms, as r²SCAN puts rutile above anatase, and hcp Co above bcc.", "The gap in r²SCAN is typically 20 to 30% too narrow, by our tests."], "caution": "Some of these results are doubtful; see the notes after them.", "structure": {"cell": {"a": 5.502, "c": 15.3}, "sites": [["Ca", "6c", 0, 0, 0.1376], ["Sn", "6c", 0, 0, 0.3456], ["O", "18f", 0.0195, 0.3885, 0.924]], "relaxed_in": "r²SCAN", "starting_structure": "a measured one from the Crystallography Open Database"}, "values": {"host_band_gap_eV": 6.32, "stable_charges": [2, 0], "further_charges_may_be_stable": true, "transition_levels": [{"charges": "+2/0", "above_valence_band_eV": 4.43, "below_conduction_band_eV": 1.89}]}, "ground_state": {"method": "r²SCAN", "program": "our DFT code", "energy_above_hull_meV_per_atom": 13, "magnetic_order": "none"}, "notes_on_the_results": {"notes": ["As the Fermi level rises through the gap, the defect's charge goes from +2 to 0. (+2/0) lies 4.43 eV above the valence-band top and 1.89 eV below the conduction-band bottom. It takes more than one electron at once (negative U), and there the charge +1 lies 0.27 eV higher. No negative state was found to be stable in the gap.", "Counting from the valence-band top, the study from r²SCAN's energies, in HSE06's gap of 4.8 eV, has (+2/0) at 3.39 eV. That puts (+2/0) 1.40 eV below HSE06's conduction-band bottom.", "At a charge of +2, it has 6 O at 2.08 to 2.22 Å, where Ca had 6 O at 2.29 to 2.46 Å. At a charge of 0, it has 6 O at 2.33 to 2.54 Å, where Ca had 6 O at 2.29 to 2.46 Å.", "No run was made at a negative charge, since the search stops where PBEsol shows no level of the defect's own for more electrons, so such a state isn't ruled out.", "Places off the site weren't searched at a charge of +2, and so small an ion may lie lower at one. Only the nearest neighbours are listed, so longer bonds may be left out.", "The remaining notes are on the crystal's structure and ground state.", "The crystal lies 13 meV per atom above another structure of this formula, a measured one (COD 9015404) in space group Pnma."]}, "run_times": {"this_property": ["Our DFT code, r²SCAN DFPT permittivity and Born charges with their ground state (10 atoms, 4×4×4 k-mesh, further k-points of its own for the field's response): 8 s on 16 vCPUs (AMD EPYC).", "Our DFT code, RPA@r²SCAN dielectric matrix at one q-point with its ground state (10 atoms, 4 k-points, 1,200 empty bands, 150 eV screening cutoff): 9 s on 16 vCPUs (AMD EPYC).", "Our DFT code, DD-RSH-CAM single point (10 atoms, 50 k-points): 20 s on 16 vCPUs (AMD EPYC).", "Our DFT code, DD-RSH-CAM's screened stand-in single point with band energies (10 atoms, 50 k-points, bands at 2 k-points): 29 s on 16 vCPUs (AMD EPYC).", "Our DFT code, HSE06 single point with band energies (10 atoms, 50 k-points, bands at 2 k-points): 24 s on 16 vCPUs (AMD EPYC).", "Our DFT code, r²SCAN single point with band energies (10 atoms, 196 k-points, bands at 4 k-points): 8 s on 4 vCPUs (AMD EPYC).", "Our DFT code, r²SCAN DFPT Γ-point phonons, permittivity and Born charges with their ground state (10 atoms, 4×4×4 k-mesh, further k-points of its own for the field's response): 13 s on 16 vCPUs (AMD EPYC).", "pydefect, finite-size charge corrections, 8 runs: 2 to 3 s each on 4 vCPUs (AMD EPYC), summing to 18 s.", "Its runs, timed or not, include those on the perfect crystal, and the semilocal search for the defect's structures."]}}